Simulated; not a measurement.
{"formula": "SnWO4", "space_group": "Cmmm", "property": "magnetic ground state among collinear orders", "method": {"name": "r²SCAN", "program": "dft", "known_error": "On insulators without a U in our tests, it told rightly whether a magnet has a net moment or is an antiferromagnet in 124 of 135, missed measured ordered moments by 0.4 μB on average, and gave an order to 9 of 22 that really have none. Its competing phases and elements may have used one too. Put on one zero, their energies agreed within 0.13 meV per atom in nine of ten, but about one magnetic run in fifty ended in another state."}, "notes": ["The moments are spins alone, and a site's is that within a sphere whose radius is about 0.4 of its atom's shortest bond.", "The values with spin–orbit coupling rest on a further run, with no atom moved and the spins started along c. All the others leave it out.", "The ground state's two gaps alone don't show whether spin–orbit coupling has inverted the bands."], "caution": "Some of these results are doubtful; see the notes after them.", "structure": {"cell": {"a": 7.02, "b": 6.753, "c": 5.949}, "sites": [["Sn", "2a", 0, 0, 0], ["Sn", "2d", 0, 0, 0.5], ["W", "4l", 0, 0.5, 0.2796], ["O", "4g", 0.3085, 0, 0], ["O", "4h", 0.2834, 0, 0.5], ["O", "8n", 0, 0.2068, 0.253]], "relaxed_in": "r²SCAN", "starting_structure": "a calculated one from the Alexandria database"}, "values": {"magnetic_order": "antiferromagnetic", "kind_of_order_is_decided_in_this_method": true, "net_moment_μB_per_formula_unit": 0.0, "site_moments_μB": {"W": [0.3, -0.3]}, "with_spin_orbit": {"sizes_of_spin_moments_μB": {"W": 0.26}}, "without_it_on_the_same_k_points": {"sizes_of_spin_moments_μB": {"W": 0.3}}, "list_of_orders": [{"order": "spins opposed in all of the W–W pairs at 3.07 Å, half at 4.82 Å and none at 6.88 Å (0.8 μB on W)", "energy_meV_per_magnetic_atom": -155}, {"order": "spins opposed in all of the W–W pairs at 3.07 Å, half at 4.82 Å and all at 6.88 Å (0.8 μB on W)", "energy_meV_per_magnetic_atom": -154}, {"order": "spins opposed in all of the W–W pairs at 3.07 Å, none at 4.82 Å and none at 6.88 Å (0.8 μB on W)", "energy_meV_per_magnetic_atom": -150}, {"order": "spins opposed in all of the W–W pairs at 3.07 Å, all at 4.82 Å and none at 6.88 Å (0.8 μB on W)", "energy_meV_per_magnetic_atom": -138}, {"order": "the ground state's order (spins opposed in half of the W–W pairs at 3.07 Å, all at 4.82 Å and none at 6.88 Å)", "energy_meV_per_magnetic_atom": -53}, {"order": "parallel spins (0.6 μB on W)", "energy_meV_per_magnetic_atom": 0}]}, "ground_state": {"method": "r²SCAN", "program": "dft", "energy_above_hull_meV_per_atom": 181}, "notes_on_the_results": {"notes": ["By their coarse meshes of k-points, the list's energies can be several meV off.", "The crystal's relaxation began in space group Cmmm with 6 atoms in the primitive cell, and didn't keep that symmetry.", "Another structure of this formula, a measured one (COD 9007595) in space group Pnna, lies 179 meV per atom below the crystal.", "Spins are opposed in all of the W–W pairs at 2.62 Å and in none at 3.33 Å.", "This is the lowest state found from 15 collinear starts. The list's distances and energies, per W, are from rougher runs with fewer k-points, on the structure relaxed from parallel spins. With the two compared states relaxed and with the full k-points, this state lies 264 meV per W below parallel spins. The order that is lowest in the list ends 90 meV per W above this one. The list leaves out further states, from −145 up.", "This order ends lower than in the list, after a relaxation that strains the crystal by up to 3.0% and shifts atoms by up to 0.18 Å.", "In r²SCAN, a gap as narrow as this crystal's is often half the real one, or less."]}}